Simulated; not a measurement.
{"formula": "MoSi2", "space_group": "P6_222", "property": "a dopant's or impurity's charge states, levels and formation energy", "of": {"defect": "interstitial Cl"}, "series": ["Guests between the atoms in MoSi2 (P6_222)", "Cl between the atoms in different crystals"], "results": {"r²SCAN": {"method": {"name": "r²SCAN supercell at one k-point, searched from several starting structures in PBEsol, corrected for its size, and set against HSE06's band edges, with the energies of the states that are stable or nearly so from a larger supercell of 162 atoms at four k-points", "program": "VASP 6.6.1 for the supercells and the alignment of the band edges, and our DFT code for the host's permittivities, gap in HSE06 and competing phases, with our own scripts for the search, the relaxations and the size correction", "known_error": "As it's run here, against 10 measured levels of interstitials (all in Si or Ge), this method was 0.08 eV off on average, or 7% of the gap (18% at worst), where guessing mid-gap is 27% off. Any that it didn't find in the gap (2) count as at its edge. That passed our mark. For impurities of all sorts it missed our pass mark in Ge, since it lacked over a fifth of the levels and it often mistook the change from one guest to another: 29 levels were 24% of the gap off on average, and mostly too high. The tests of the method as it's run here weren't blind: the calculation, and our rules for which values count, were refined after results on those cases had been seen, though nothing was fitted to them. Formation energies were checked only for 8 interstitial 3d metals in Si, and were 0.43 eV (16%) from measured ones on average, and mostly too low.", "formation_energies": "They are VASP's, all lowered by 0.10 eV, which is our DFT code's difference from it on single points at a charge of +1, each with its own elements. That is because VASP's PAW files here are lighter."}, "values": {"host_band_gap_in_HSE06_eV": 0.54, "stable_charges": [1, -1], "further_charges_may_be_stable": true, "transition_levels": [{"charges": "+1/-1", "above_valence_band_eV": 0.34, "below_conduction_band_eV": 0.2}], "formation_energy_with_fermi_level_at_valence_band_top_eV": {"+1": 10.41, "0": 10.75, "-1": 11.08}, "formation_energy_with_fermi_level_in_mid_gap_eV": 10.67, "growth_for_these_energies": {"favours_the_defect": "most", "chemical_potentials_from_elements_at_0_K_eV": {"Cl": -1.68}, "in_equilibrium_with": ["solid Mo₅Si₃ from the Materials Project", "solid SiCl₄ from the Materials Project"]}}, "bader_charges": {"method": "Bader's partition of r²SCAN's density in our DFT code, on VASP's structures and spins, in units of e. They are usually much smaller than formal charges.", "doubt": "For this defect, or for many in silicon, our DFT code warned of the partition, or left some electrons in basins without a nucleus. So all these charges may be far off.", "by_the_cell's_charge": {"+1": {"guest": -1.28, "nearest_neighbours": [{"element": "Mo", "count": 2, "mean_charge": 0.21, "in_the_perfect_crystal": 0.18}, {"element": "Si", "count": 4, "mean_charge": 0.14, "in_the_perfect_crystal": -0.09}]}, "−1": {"guest": -1.21, "nearest_neighbours": [{"element": "Mo", "count": 2, "mean_charge": 0.1, "in_the_perfect_crystal": 0.18}, {"element": "Si", "count": 2, "mean_charge": 0.26, "in_the_perfect_crystal": -0.08}]}}}, "second_code": {"method": "Our DFT code repeated the stable states in r²SCAN as single points on VASP's structures and spins, with its own PAW files and its own energies of the elements. It then searched each for a lower electronic state, with the spin free and the atoms held. The structures, the band edges, any change in a larger supercell and any hydrogen-like estimate are taken from the first calculation, so those aren't checked.", "levels_above_valence_band": {"(+1/−1)": {"VASP_eV": 0.34, "dft_eV": 0.33, "difference_as_percent_of_the_gap": -1.9}}, "formation_energy_from_the_elements_in_mid_gap": {"VASP_eV": 9.1, "dft_eV": 8.99, "difference_as_percent": -1.1}, "search_by_charge": {"+1": "It found no state more than 0.05 eV lower.", "−1": "It found no state more than 0.05 eV lower."}}}, "HSE06": {"method": {"name": "HSE06 supercell at one k-point, with the atoms relaxed from where r²SCAN left them after a search in PBEsol, and corrected for its size, with r²SCAN's changes of energy in a larger supercell of 162 atoms at four k-points", "program": "Our DFT code, after the semilocal runs in VASP 6.6.1, with our own scripts for the search, the relaxations and the size correction", "known_error": "As it's run here, against 9 measured levels of interstitials (all in Si or Ge), this method was 0.13 eV off on average, or 12% of the gap (28% at worst), where guessing mid-gap is 26% off. Any that it didn't find in the gap (2) count as at its edge. That missed our pass mark, since it lacked over a fifth of the levels. It gave no value for 1 more. For impurities of all sorts it missed our pass mark in Ge, since it lacked over a fifth of the levels and it often mistook the change from one guest to another: 30 levels were 24% of the gap off on average, and mostly too high. The tests of the method as it's run here weren't blind: the calculation, and our rules for which values count, were refined after results on those cases had been seen, though nothing was fitted to them."}, "values": {"host_band_gap_eV": 0.54, "stable_charges": [1, -1], "further_charges_may_be_stable": true, "transition_levels": [{"charges": "+1/-1", "above_valence_band_eV": 0.3, "below_conduction_band_eV": 0.24}]}}, "DD-RSH-CAM": {"method": {"name": "DD-RSH-CAM supercell at one k-point, with the atoms relaxed from where r²SCAN left them after a search in PBEsol, and corrected for its size, with r²SCAN's changes of energy in a larger supercell of 162 atoms at four k-points", "program": "Our DFT code, after the semilocal runs in VASP 6.6.1, with our own scripts for the search, the relaxations and the size correction", "known_error": "As it's run here, against 9 measured levels of interstitials (all in Si or Ge), this method was 0.23 eV off on average, or 20% of the gap (54% at worst), and mostly too high, where guessing mid-gap is 26% off. Any that it didn't find in the gap (2) count as at its edge. That missed our pass mark, since it lacked over a fifth of the levels. It gave no value for 1 more. For impurities of all sorts it missed our pass mark in Ge, since it lacked over a fifth of the levels and it often mistook the change from one guest to another: 30 levels were 23% of the gap off on average, and mostly too high. The tests of the method as it's run here weren't blind: the calculation, and our rules for which values count, were refined after results on those cases had been seen, though nothing was fitted to them."}, "values": {"host_band_gap_eV": 0.36, "stable_charges": [1, -1], "further_charges_may_be_stable": true, "transition_levels": [{"charges": "+1/-1", "below_conduction_band_eV": 0.13}]}}}, "formation_energy_from_the_elements_in_mid_gap": {"about": "The guest comes from its element at 0 K, and any atom that it replaces returns to its own, so no compound limits their chemical potentials. The Fermi level is in the middle of HSE06's gap, and each method has its own lowest charge there. The elements have r²SCAN's structures and magnetic orders in each method, but for weak moments and moves worth under 0.05 eV, and any change that r²SCAN found in a larger supercell is added in each. Unless it's noted otherwise, the r²SCAN and rev-vdW-DF2 values are VASP's, shifted by our DFT code's difference from it on single points in r²SCAN. The HSE06 value comes from the same code and supercells as its levels, with no dispersion forces. The rev-vdW-DF2 value comes from single points in VASP on r²SCAN's structures and spins, at each charge within 0.5 eV of the lowest in r²SCAN. HSE06's and rev-vdW-DF2's formation energies haven't been checked against measurements. The charge in mid-gap is +1 in r²SCAN, +1 in HSE06, 0 in rev-vdW-DF2.", "r²SCAN": {"program": "VASP, shifted towards our DFT code", "charge": 1, "energy_eV": 8.99}, "HSE06": {"program": "our DFT code", "charge": 1, "energy_eV": 8.91, "by_charge_with_fermi_level_at_valence_band_top_eV": {"+1": 8.64, "−1": 9.23}}, "rev-vdW-DF2": {"program": "VASP, shifted towards our DFT code", "charge": 0, "energy_eV": 8.49}, "agreement": {"on_the_sign": "they agree", "spread_eV": 0.5, "spread_as_percent_of_the_mean_size": 6}}, "explaining_quantities": {"about": "These are for the first supercell, and the charges that came out stable, except those whose energy is only an estimate. Each functional relaxes from the last one's structure, and stops once it's predicted to gain under 8 meV more (16 in r²SCAN, after its first step), so distances may be a few hundredths of an Å off its own minimum, or still the last one's. One k-point can split bonds that should be equal, by as much as 6% for a soft centre in a narrow gap, and so a splitting of that size doesn't show a real distortion. A guest's move off its site may be false too. Orbitals are Kohn–Sham ones at the supercell's one k-point, which misses the band edges, and count from that functional's own valence-band top with no correction for the cell's charge, so they aren't transition levels. The nearest atoms needn't all be bonded.", "host_band_edges_on_r²SCAN's_structure_with_the_mean_potentials_aligned": {"r²SCAN": {"valence_band_top_eV": 0.0, "conduction_band_bottom_eV": 0.16}, "HSE06": {"valence_band_top_eV": -0.21, "conduction_band_bottom_eV": 0.32}}, "host_static_permittivity_in_r²SCAN_principal_values": [47.0, 55.0, 55.0], "r²SCAN": {"moments_and_shares": "within VASP's atomic spheres", "by_charge": {"+1": {"nearest_atoms_Å": {"Si": [2.13, 2.16, 2.55, 2.56], "Mo": [2.17, 2.18]}, "largest_move_of_a_host_atom_Å": 0.54, "the_cell's_moment_μB": 0, "highest_filled_orbital": {"eV": -0.38, "percent_on_the_guest": 0}, "lowest_empty_orbital": {"eV": 0.28, "percent_on_the_guest": 2}}, "-1": {"nearest_atoms_Å": {"Si": [2.06, 2.08], "Mo": [2.19, 2.23]}, "largest_move_of_a_host_atom_Å": 0.74, "the_cell's_moment_μB": 0, "highest_filled_orbital": {"eV": -0.29, "percent_on_the_guest": 0}, "lowest_empty_orbital": {"eV": 0.41, "percent_on_the_guest": 2}}}}, "HSE06": {"moments_and_shares": "Hirshfeld's and Voronoi's, in our DFT code", "by_charge": {"+1": {"nearest_atoms_Å": {"Si": [2.13, 2.15, 2.55, 2.56], "Mo": [2.17, 2.17]}, "largest_move_of_a_host_atom_Å": 0.52, "the_cell's_moment_μB": 0, "highest_filled_orbital": {"eV": -0.41, "percent_on_the_guest": 0}, "lowest_empty_orbital": {"eV": 0.62, "percent_on_the_guest": 6}}, "-1": {"nearest_atoms_Å": {"Si": [2.06, 2.08], "Mo": [2.18, 2.22]}, "largest_move_of_a_host_atom_Å": 0.72, "the_cell's_moment_μB": 0, "highest_filled_orbital": {"eV": -0.35, "percent_on_the_guest": 1}, "lowest_empty_orbital": {"eV": 0.77, "percent_on_the_guest": 2}}}}, "DD-RSH-CAM": {"moments_and_shares": "Hirshfeld's and Voronoi's, in our DFT code", "by_charge": {"+1": {"nearest_atoms_Å": {"Si": [2.13, 2.15, 2.55, 2.56], "Mo": [2.17, 2.17]}, "largest_move_of_a_host_atom_Å": 0.52, "the_cell's_moment_μB": 0, "highest_filled_orbital": {"eV": -0.4, "percent_on_the_guest": 0}, "lowest_empty_orbital": {"eV": 0.42, "percent_on_the_guest": 6}}, "-1": {"nearest_atoms_Å": {"Si": [2.07, 2.08], "Mo": [2.18, 2.21]}, "largest_move_of_a_host_atom_Å": 0.73, "the_cell's_moment_μB": 0, "highest_filled_orbital": {"eV": -0.32, "percent_on_the_guest": 1}, "lowest_empty_orbital": {"eV": 0.57, "percent_on_the_guest": 2}}}}}, "structure": {"host": {"relaxed_in": "r²SCAN", "relaxed_by": "our DFT code", "cell": {"a": 4.584, "c": 6.577}, "sites": [["Mo", "3c", 0.5, 0, 0], ["Si", "6i", 0.1639, 0.3278, 0]], "starting_structure": "a calculated one from the Materials Project"}, "defect_in_r²SCAN": {"supercell_vectors_Å": [[0.0, -7.94, -6.577], [0.0, -7.94, 6.577], [-9.168, 0.0, -6.577]], "the_16_nearest_atoms_from_the_guest_by_charge_Å": {"+1": [["Si", -1.42, 0.69, -1.44], ["Si", 1.45, 0.65, 1.46], ["Mo", -1.32, -1.02, 1.4], ["Mo", 1.39, -1.01, -1.33], ["Si", 1.3, 1.84, -1.19], ["Si", -1.23, 1.86, 1.26], ["Si", -1.1, -2.27, -1.08], ["Si", 1.15, -2.26, 1.15], ["Mo", -1.12, 3.08, -1.02], ["Mo", 1.19, 3.07, 1.09], ["Mo", 0.06, 1.1, -3.32], ["Mo", 0.01, 1.11, 3.38], ["Si", -3.38, 0.44, 1.16], ["Mo", -3.35, -0.88, -1.06], ["Si", 3.46, 0.44, -1.08], ["Si", 0.05, -1.62, -3.31]], "-1": [["Si", 1.0, -1.71, 0.57], ["Si", 1.05, 1.5, 0.99], ["Mo", -2.05, -0.19, 0.74], ["Mo", 0.52, -0.17, -2.16], ["Si", -1.75, 1.14, -1.76], ["Si", -1.75, -1.46, -1.72], ["Si", -0.62, -0.89, 2.75], ["Si", 0.55, 2.43, -1.73], ["Si", -1.77, 2.4, 0.53], ["Mo", 3.03, -0.2, 0.7], ["Si", -1.73, -2.75, 0.52], ["Si", 0.52, -2.77, -1.73], ["Mo", -0.61, 1.85, 2.79], ["Si", 1.78, 0.42, 2.88], ["Si", 2.77, 1.1, -1.69], ["Si", 2.73, -1.41, -1.61]]}}}, "notes": {"on all the methods": ["Charges from +1 to −1 were calculated, in a supercell of 72 atoms whose images lie 10.3 Å apart. There, at one mean-value k-point, away from Γ, VASP relaxed 55 defect structures with PBEsol, and then, with r²SCAN, the best at each charge that the defect held. A relaxation stops, often at its first step in the second functional, once it is predicted to gain under 4 meV more in the first or 8 meV in the second (16 after its first step), and that gain is counted. One that runs out of steps may have up to 50 meV left. The size correction (after Kumagai and Oba) uses a static permittivity of 47 to 55 by axis. That permittivity may not be converged. Of the structures in PBEsol, 36 began from random places, at charges of +1, 0 and −1. Where PBEsol left other forms near the best there, the lowest few were relaxed in r²SCAN too. Last, one in PBEsol began from the best structure of a nearby charge. That stage, with its finds carried to nearby charges, lowered the first supercell's own state by 0.09 eV at +1, 0.08 eV at 0 and 0.73 eV at −1.", "Only its likeliest places and some random ones were calculated, so a lower one may have been missed.", "A guest that takes a host atom's site, and leaves that atom between the others, can count as this defect too, but the search often misses such forms. The values aren't compared with those of the two as separate defects, which may cost less.", "Only the nearest neighbours are listed, so longer bonds may be left out.", "Every value leaves out spin–orbit coupling, which in r²SCAN hardly changes the host's gap.", "The host was relaxed with its symmetry kept. On a coarser k-mesh that both codes took, VASP's gap with the supercell's PAW files differs from our DFT code's in HSE06 by +0.002 eV (+0.4%), and in DD-RSH-CAM by −0.005 eV (−1.4%).", "DD-RSH-CAM's share of exact exchange comes from the electronic permittivity in r²SCAN, and wasn't made self-consistent. Fitted to the screening in the random-phase approximation on r²SCAN's bands, its inverse range is 1.50 Å⁻¹.", "The search can still miss a lower structure. In 91 settled defects of a random sample, twelve further random starting structures at each charge that they held lowered the least energy at some Fermi level by over 0.1 eV in 11, in r²SCAN's first supercell. The median of those falls was 0.4 eV (17% of the gap), and the largest 1.9 eV. Counting unstable charges too, 27 of 424 states fell by over 0.1 eV. This record's values include no such further random structures.", "At a charge of +1 and 0, the stage with random starts replaced the search's earlier state, for a gain of under 0.5 eV. That earlier state didn't go on to any larger supercell or hybrid, where it could be the lower. ", "To scale any error here, 0.1 eV is 19% of this crystal's gap in HSE06. The tests and other runs of ours that the methods' notes cite mostly used earlier builds of the programs."], "on r²SCAN": ["Aligned by the mean electrostatic potential, HSE06's valence-band top lies 0.21 eV below r²SCAN's, and its conduction-band bottom 0.16 eV above r²SCAN's, whose gap is 0.16 eV with the supercell's settings. Unless it is said below, a deep level stays put while those edges move, so its depth changes by that edge's shift.", "With r²SCAN, VASP also relaxed the states that are stable or nearly so in a larger supercell, of 162 atoms whose images lie 13.2 Å apart, and corrected them likewise. That changed their energies by −0.09 eV at +1, −0.11 eV at 0 and +0.05 eV at −1. In that cell they and the perfect crystal were last relaxed with four k-points in place of one, which by itself changed their energies by up to 0.02 eV. The results include those changes, while the structures and the relaxation that follows a capture are the first cell's. Any other charge takes the change of the nearest one that was repeated. Counting from the valence-band top, the first cell alone gave (+1/−1) at 0.27 eV.", "The level (+1/−1) takes more than one electron at once, but there the charge 0 lies 0.01 eV higher, so near that a negative U isn't shown.", "At a charge of −1, it has 2 Si at 2.07 Å and 2 Mo at 2.19 to 2.23 Å, and one Si atom has moved 0.7 Å away from it. At a charge of +1, it has 4 Si at 2.13 to 2.56 Å and 2 Mo at 2.18 Å.", "From its element at 0 K, whatever else that would form, it costs 1.68 eV less.", "At a charge of −1 the defect can capture a hole from the valence-band top, which frees 0.33 eV. Its luminescence isn't settled, since with the atoms held the charge of 0 didn't stay on the defect, so these numbers are only for information. The atoms then move, by 9.7 amu^½ Å in mass-weighted distance, and give 0.23 eV to phonons, so the emission peaks at 0.10 eV. Of that relaxation, 0.03 eV is the correction for the cell's size, mostly for the ions' polarisation beyond it. The motion and its forces are only those within the cell. Any error in HSE06's gap passes into these energies. So this capture's relaxation probably includes a step from one well to another, which one pair of parabolas doesn't describe, and no phonon energy, Huang–Rhys factor, barrier or width is given. This capture is at the level (0/−1), 0.33 eV above the valence-band top and 0.21 eV below the conduction-band bottom. That isn't among the levels above, since the state at a charge of 0 misses being stable by 0.01 eV where it comes nearest. In that state, with one unpaired electron and 50% of the atoms' spin on two Si and three Mo, it has 4 Si at 2.14 to 2.52 Å and 2 Mo at 2.19 Å.", "Cl₂ is taken as no richer than at 1000 K and 1 bar, and all else is at 0 K.", "The chemical potentials rest on energies at 0 K in r²SCAN, by our DFT code, of the elements, the host and any competing phases, each relaxed within its symmetry and searched for lower magnetic states in small cells. Those phases were picked from lists of known and predicted crystals by earlier calculations and learned potentials' estimates, so one may have been missed. Unmeasured cells that seem to be only the host with a little of the guest weren't counted.", "The potentials depend on a compound that is made of molecules, and is counted as a solid at 0 K. If it's a gas in a real growth, the defect's cost could differ by an eV or more."], "on HSE06": ["Our DFT code then relaxed the perfect cell and three of the defect's structures in HSE06, on the same lattice. The perfect cell's atoms hardly moved. The valence-band top and the gap of 0.54 eV are HSE06's by our DFT code for the crystal's own cell, whose atoms were relaxed likewise, but on a k-mesh and with its symmetry kept. That hardly changed the gap.", "At each structure's end our DFT code searched for a lower electronic state, with the net spin free. The atoms were held in that search, so it can miss a state that is lower only once they have moved. For the states that count it found none more than 0.03 eV lower.", "With r²SCAN, VASP also relaxed the states that are stable or nearly so in a larger supercell, of 162 atoms whose images lie 13.2 Å apart, and corrected them likewise. That changed their energies by −0.09 eV at +1, −0.11 eV at 0 and +0.05 eV at −1. In that cell they and the perfect crystal were last relaxed with four k-points in place of one, which by itself changed their energies by up to 0.02 eV. HSE06 wasn't run in that cell, and its energies at those charges are given the same changes. Any other charge takes the change of the nearest one that was repeated.", "As the Fermi level rises through the gap, the defect's charge goes from +1 to −1. (+1/−1) lies 0.30 eV above the valence-band top and 0.24 eV below the conduction-band bottom. It takes more than one electron at once, but there the charge 0 lies 0.07 eV higher, so near that a negative U isn't shown.", "Counting from the valence-band top, the study from r²SCAN's energies, in the same gap, has (+1/−1) at 0.34 eV.", "At a charge of −1, it has 2 Si at 2.07 Å and 2 Mo at 2.18 to 2.22 Å, and one Si atom has moved 0.7 Å away from it. At a charge of +1, it has 4 Si at 2.13 to 2.56 Å and 2 Mo at 2.17 Å.", "The defect's own relaxation in HSE06 gained 0.01 eV at +1, 0.01 eV at 0 and 0.02 eV at −1.", "The following capture's numbers are only for information, and aren't settled, since one of its two states isn't counted as stable. At a charge of 0 the defect can capture an electron from the conduction-band bottom, which frees 0.31 eV. Its luminescence isn't settled, since in one parabola the forces would account for under half of the relaxation within the cell (as where a bond forms or breaks, or more rarely where one k-point sets the two states' unlike orientations apart in energy), so these numbers are only for information. The atoms then move, by 9.7 amu^½ Å in mass-weighted distance, and give 0.49 eV to phonons, which is more than that, so it gives off no light. Of that relaxation, 0.06 eV is the correction for the cell's size, mostly for the ions' polarisation beyond it. The motion and its forces are only those within the cell. Any error in HSE06's gap passes into these energies. So this capture's relaxation probably includes a step from one well to another, which one pair of parabolas doesn't describe, and no phonon energy, Huang–Rhys factor, barrier or width is given. The two charges' structures weren't found in matching places and orientations, and copies that are alike in the crystal can differ in energy in this supercell at its one k-point. So the final state was relaxed again from its copy nearest the initial structure, and ended 0.10 eV higher. The relaxation above is to the state as first found, and is unsure by at least that difference, which is 21% of it. This capture is at the level (0/−1), 0.23 eV above the valence-band top and 0.31 eV below the conduction-band bottom. That isn't among the levels above, since the state at a charge of 0 misses being stable by 0.07 eV where it comes nearest. In that state, with one unpaired electron and 51% of the atoms' spin on two Si, one Cl and four Mo, it has 4 Si at 2.13 to 2.52 Å and 2 Mo at 2.19 Å."], "on DD-RSH-CAM": ["Our DFT code then relaxed the perfect cell and three of the defect's structures in DD-RSH-CAM, on the same lattice. The perfect cell's atoms hardly moved. The valence-band top and the gap of 0.36 eV are DD-RSH-CAM's by our DFT code for the crystal's own cell, whose atoms were relaxed likewise, but on a k-mesh and with its symmetry kept. That hardly changed the gap. DD-RSH-CAM's share of exact exchange falls from 100% at short range to 4% at long range, which is the inverse of the crystal's electronic permittivity, and is half way between at 0.3 Å. Where a band edge is made of d levels whose shell isn't full, DD-RSH-CAM's gap can be far too wide: by 1 to 3 eV in the monoxides from MnO to NiO (Liu et al., 2020, J. Phys.: Condens. Matter 32, 015502). In our tests it is 0.7 eV too wide in TiO₂, whose shell is empty, and in LiCoO₂, whose cobalt has no moment, it is 6.5 eV where HSE06 gives 4.2.", "At each structure's end our DFT code searched for a lower electronic state, with the net spin free. The atoms were held in that search, so it can miss a state that is lower only once they have moved. For the states that count it found none more than 0.03 eV lower.", "With r²SCAN, VASP also relaxed the states that are stable or nearly so in a larger supercell, of 162 atoms whose images lie 13.2 Å apart, and corrected them likewise. That changed their energies by −0.09 eV at +1, −0.11 eV at 0 and +0.05 eV at −1. In that cell they and the perfect crystal were last relaxed with four k-points in place of one, which by itself changed their energies by up to 0.02 eV. DD-RSH-CAM wasn't run in that cell, and its energies at those charges are given the same changes. Any other charge takes the change of the nearest one that was repeated.", "As the Fermi level rises through the gap, the defect's charge goes from +1 to −1. (+1/−1) lies 0.23 eV above the valence-band top and 0.13 eV below the conduction-band bottom. It takes more than one electron at once, but there the charge 0 lies 0.00 eV higher, so near that a negative U isn't shown.", "Counting from the valence-band top, the study from r²SCAN's energies, in HSE06's gap of 0.5 eV, has (+1/−1) at 0.34 eV. That puts (+1/−1) 0.20 eV below HSE06's conduction-band bottom.", "At a charge of −1, it has 2 Si at 2.07 Å and 2 Mo at 2.18 to 2.21 Å, and one Si atom has moved 0.7 Å away from it. At a charge of +1, it has 4 Si at 2.13 to 2.56 Å and 2 Mo at 2.17 Å.", "The defect's own relaxation in DD-RSH-CAM gained 0.01 eV at +1, 0.01 eV at 0 and 0.02 eV at −1."]}, "run_times": ["HSE06 single point, with a search for lower states, in our DFT code, 2 runs (72 to 73 atoms): 150 to 320 s each on 8 vCPUs (AMD EPYC, Intel Xeon).", "HSE06 relaxation, with a search for lower states, in our DFT code, 5 runs (72 to 73 atoms): 173 to 972 s each on 8 vCPUs (AMD EPYC, Intel Xeon).", "HSE06 band edges of the host in our DFT code, 2 runs (9 atoms): 9 to 14 s each on 16 vCPUs (AMD EPYC, Intel Xeon).", "HSE06 relaxation of the host's own cell in our DFT code (9 atoms): 14 s on 8 vCPUs (AMD EPYC).", "DD-RSH-CAM single point, with a search for lower states, in our DFT code (72 atoms): 667 s on 8 vCPUs (Intel Xeon).", "DD-RSH-CAM relaxation, with a search for lower states, in our DFT code, 4 runs (72 to 73 atoms): 293 to 1,075 s each on 8 vCPUs (AMD EPYC, Intel Xeon).", "DD-RSH-CAM band edges of the host in our DFT code, 2 runs (9 atoms): 12 to 18 s each on 16 vCPUs (AMD EPYC, Intel Xeon).", "DD-RSH-CAM relaxation of the host's own cell in our DFT code (9 atoms): 30 s on 8 vCPUs (Intel Xeon).", "HSE06 single point of a reference in our DFT code (2 atoms): 5 s on 8 vCPUs (AMD EPYC).", "r²SCAN single point, with a search for lower states, in our DFT code, 3 runs (72 to 73 atoms): 38 to 157 s each on 8 vCPUs (AMD EPYC, Intel Xeon).", "r²SCAN single point of a reference in our DFT code (2 atoms): 7 s on 8 vCPUs (Intel Xeon)."]}